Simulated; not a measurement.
{"material": "amorphous SiO₂/largely crystalline HfO₂ with an oxide layer of 75% Al and 25% Ti", "family": "dipole layers between amorphous silica and largely crystalline hafnia", "design": {"dopant": "Al", "codopant": "Ti", "share": 25}, "added_cations_1e14_per_cm2": {"Al": 5.44, "Ti": 1.81}, "method": "Learned potentials made this structure. NEP89 quenched the two films, and PET-MAD relaxed them, and then, with every mass set to 25 u, melted the middle of the stack at 5000 K, held it at 3200 K for 4.5 ps, cooled it to 1400 K in 9 ps and then to 100 K, and relaxed it. r²SCAN at 500 eV (PAW, Γ point, dipole correction) then relaxed it for up to 12 steps, towards 0.12 eV/Å. Atoms tagged 0 stayed where the potentials put them, and those tagged 2 moved as one body. The undoped stacks' and crystalline oxides' values were calculated beforehand in the DFT code, with the same PAW files. A threshold shift is the vacuum step of a blank, which is the same stack with a layer of HfO₂, less this stack's.", "check_against_measurements": "This method missed its check: for six elements, differences between mean shifts were 0.32 V off, where 0.25 was allowed and predicting no change gives 0.44. That supports a large change's direction, and not its size. The other quantities are unchecked. Measured with Al alone, in other stacks: +40 mV for each 10¹⁴/cm² (Suarez-Segovia et al., IEEE Electron Device Letters), and +0.12 V for 0.56 nm of its oxide (Zheng et al., IEEE Transactions on Electron Devices, 2022). Measured with Ti alone, in other stacks: about +0.25 V for 1 nm of its oxide (Maeng et al., Applied Physics Letters 96, 082905, 2010).", "limits": "There is no silicon channel, gate metal or fixed charge, and the layer was put at the interface by hand. The potentials have no explicit long-range electrostatics. PET-MAD's energies favour large dipoles more than r²SCAN's do, so it probably exaggerates differences between layers. The slab's free faces can set its gap. The melt's height is fixed by an assumed volume for each oxide, which the added thickness mostly repeats.", "note": "This is one small glass. Its step scatters from glass to glass by 0.6 to 1.2 V, depending on the layer, so only the mean of many is a prediction. A state's shares are as the DFT code divides it among the atoms, and another division would give other shares.", "zero_of_the_shifts": "The blank only adds HfO₂ to HfO₂, which should shift nothing, yet its vacuum step lies 0.26 ± 0.05 V from that of the stack with no layer, for an unknown cause. So the zero of these shifts is unsure by about that much, and those from the blank were mostly more negative than the measured ones.", "threshold_shift_of_all_cells_V": {"mean": 0.167, "standard_error": 0.069, "cells": 128, "mean_from_the_stack_with_no_layer": 0.431}, "r2SCAN": {"vacuum_step_hafnia_less_silica_eV": -1.949, "slab_gap_eV": 2.935, "highest_filled_state_shares": {"O": 0.95, "Si": 0.0, "Hf": 0.01, "Al": 0.03, "Ti": 0.0}, "lowest_empty_state_shares": {"O": 0.18, "Si": 0.0, "Hf": 0.03, "Al": 0.0, "Ti": 0.79}, "threshold_shift_V": 0.487, "largest_force_left_eV_per_angstrom": 0.101, "dopants": {"Al": {"effective_coordination_number": 4.06, "oxygen_bond_angstrom": 1.79, "share_of_its_oxygens_on_Si": 0.2, "share_of_its_oxygens_on_Hf": 0.8}, "Ti": {"effective_coordination_number": 4.32, "oxygen_bond_angstrom": 1.86, "share_of_its_oxygens_on_Si": 0.25, "share_of_its_oxygens_on_Hf": 0.75}}, "Si_O_Si_bridges": 45, "oxygens_on_one_Si": 6, "O_O_bonds": 0}, "structure_from_the_learned_potentials": {"cell_angstrom": [10.5, 10.5, 29.0], "elements": "O Si O O O O O O O O O O O Si Si Si O O Si Si O O O O Si Si O Si Si O Si O Si O O O O Si O Si Si O O O Si O O O O O Si O O O O O O O Si O Si O Si O O Si Si Si Si O O O Hf O O Hf Hf O O O O O O O O O O O O Hf O O O Hf O Hf O O O O O O Hf O Hf O O Hf Hf Hf O O Hf O O O Hf Hf O O O O Hf O Hf Hf O Hf O Hf O Hf O O Hf Hf O O O Hf O O O Hf Al Ti O O Ti Al O O Al Al O O O Al O Al O O O O O", "tags": "011001110001000011001101111100011001001110000010100101100001111000110011111211222221112122211112112122211122112122221122112121221122211222111212111111111111111111111", "positions_angstrom": [[9.02, 7.674, 6.283], [8.267, 7.123, 13.96], [3.075, 7.32, 11.023], [6.569, 7.898, 8.893], [5.704, 0.952, 7.935], [1.897, 0.846, 12.817], [7.017, 6.771, 12.959], [2.579, 1.459, 10.234], [7.184, 9.766, 6.345], [5.627, 4.313, 5.717], [6.888, 3.154, 7.602], [8.607, 5.768, 14.748], [9.786, 10.264, 6.242], [10.114, 6.482, 6.621], [3.222, 9.884, 6.563], [6.782, 3.162, 5.973], [9.481, 7.802, 13.061], [2.331, 7.613, 13.562], [4.653, 4.762, 6.983], [9.652, 3.538, 6.258], [5.739, 6.178, 10.632], [0.548, 7.342, 10.764], [3.261, 10.345, 8.115], [5.974, 2.824, 9.974], [5.916, 5.866, 12.208], [1.911, 7.814, 9.994], [1.858, 9.433, 9.941], [9.655, 7.205, 11.55], [9.175, 4.836, 8.879], [6.327, 1.685, 5.483], [5.993, 0.391, 6.411], [6.831, 9.968, 10.533], [3.069, 1.332, 11.802], [0.166, 2.249, 6.116], [3.303, 5.57, 6.558], [9.34, 5.646, 11.92], [5.41, 5.811, 7.948], [2.508, 6.942, 6.975], [4.433, 0.404, 11.746], [6.787, 3.031, 11.403], [7.678, 8.854, 9.625], [2.224, 7.022, 8.568], [3.272, 8.268, 6.483], [9.987, 6.098, 8.213], [8.67, 9.215, 6.773], [1.891, 0.118, 5.942], [8.53, 7.934, 10.645], [4.352, 3.371, 7.819], [6.645, 1.627, 12.152], [10.084, 5.055, 5.811], [0.534, 0.724, 6.645], [8.391, 3.251, 11.382], [1.067, 7.062, 6.264], [3.186, 2.924, 12.161], [6.181, 4.259, 12.279], [8.748, 9.251, 8.395], [8.274, 3.358, 5.402], [9.363, 3.619, 7.841], [5.638, 2.512, 8.408], [2.134, 5.29, 12.532], [6.067, 0.141, 11.866], [4.528, 6.254, 12.942], [9.748, 4.125, 11.532], [4.597, 10.316, 5.843], [0.81, 0.624, 8.275], [6.348, 6.304, 9.148], [1.97, 3.732, 12.911], [3.028, 6.622, 12.475], [2.168, 0.381, 9.165], [7.698, 5.417, 9.143], [6.436, 9.841, 13.213], [10.202, 4.325, 10.01], [9.85, 9.419, 16.262], [2.135, 3.39, 14.49], [7.283, 9.04, 19.946], [1.998, 0.795, 23.166], [3.978, 2.208, 18.388], [4.003, 6.014, 18.697], [3.747, 7.194, 23.598], [3.747, 10.001, 23.538], [7.246, 10.003, 23.546], [7.249, 1.944, 23.596], [3.747, 4.752, 23.543], [4.255, 4.835, 15.785], [7.236, 3.695, 20.016], [9.088, 0.14, 14.907], [8.987, 4.798, 21.59], [2.434, 6.305, 16.18], [8.996, 7.52, 21.782], [8.996, 0.798, 23.168], [5.496, 10.046, 21.584], [5.701, 8.333, 17.856], [2.691, 3.697, 17.666], [7.29, 1.748, 17.326], [0.305, 8.723, 20.017], [1.998, 6.046, 23.17], [7.205, 6.186, 19.315], [8.69, 8.44, 17.778], [8.986, 10.047, 21.584], [3.373, 0.594, 14.97], [7.245, 4.754, 23.551], [5.496, 4.798, 21.589], [5.498, 0.797, 23.17], [8.896, 5.656, 17.508], [5.598, 4.969, 19.552], [3.627, 8.982, 19.972], [3.747, 1.942, 23.596], [0.248, 3.383, 22.07], [0.173, 1.958, 18.084], [2.051, 4.804, 19.317], [1.995, 4.794, 21.588], [6.611, 0.198, 15.96], [3.749, 8.632, 22.067], [1.998, 2.267, 21.778], [5.497, 7.519, 21.785], [1.995, 10.043, 21.583], [1.837, 10.065, 19.405], [8.86, 4.622, 19.343], [0.245, 10.002, 23.536], [0.248, 7.194, 23.596], [3.892, 0.048, 18.032], [6.086, 1.071, 18.801], [0.248, 8.631, 22.066], [2.142, 1.546, 18.958], [7.247, 3.388, 22.073], [9.205, 9.731, 19.386], [7.249, 7.196, 23.598], [3.748, 3.383, 22.07], [0.298, 3.7, 19.707], [4.413, 6.662, 16.819], [0.249, 1.943, 23.595], [8.996, 6.048, 23.173], [5.5, 2.27, 21.784], [6.471, 6.197, 16.68], [5.434, 9.687, 19.386], [5.498, 6.047, 23.174], [8.997, 2.271, 21.782], [0.246, 4.752, 23.541], [1.167, 9.64, 15.115], [4.629, 10.311, 16.191], [3.854, 3.587, 19.983], [1.997, 7.517, 21.78], [0.858, 6.156, 18.67], [7.247, 8.636, 22.07], [2.262, 4.402, 15.985], [1.958, 7.934, 15.261], [8.89, 0.55, 17.665], [4.861, 1.981, 16.504], [1.658, 0.919, 14.702], [0.134, 6.051, 17.034], [0.416, 3.434, 12.413], [5.57, 3.695, 18.032], [5.392, 3.645, 16.244], [7.287, 7.362, 17.923], [7.134, 3.493, 15.983], [0.847, 1.596, 16.226], [0.201, 7.514, 16.005], [7.854, 5.13, 16.134], [0.563, 4.484, 16.46], [7.528, 9.983, 14.559], [10.445, 0.811, 19.735], [3.765, 8.436, 15.929], [7.925, 8.306, 15.04], [0.69, 9.837, 17.774], [8.83, 2.997, 18.095]]}, "structure_after_r2SCAN": {"cell_angstrom": [10.5, 10.5, 29.0], "elements": "O Si O O O O O O O O O O O Si Si Si O O Si Si O O O O Si Si O Si Si O Si O Si O O O O Si O Si Si O O O Si O O O O O Si O O O O O O O Si O Si O Si O O Si Si Si Si O O O Hf O O Hf Hf O O O O O O O O O O O O Hf O O O Hf O Hf O O O O O O Hf O Hf O O Hf Hf Hf O O Hf O O O Hf Hf O O O O Hf O Hf Hf O Hf O Hf O Hf O O Hf Hf O O O Hf O O O Hf Al Ti O O Ti Al O O Al Al O O O Al O Al O O O O O", "tags": "011001110001000011001101111100011001001110000010100101100001111000110011111211222221112122211112112122211122112122221122112121221122211222111212111111111111111111111", "positions_angstrom": [[9.02, 7.674, 6.283], [8.285, 7.047, 13.9], [3.101, 7.317, 10.987], [6.569, 7.898, 8.893], [5.704, 0.952, 7.935], [1.869, 0.785, 12.692], [7.015, 6.718, 12.929], [2.599, 1.49, 10.186], [7.184, 9.766, 6.345], [5.627, 4.313, 5.717], [6.888, 3.154, 7.602], [8.67, 5.685, 14.648], [9.786, 10.264, 6.242], [10.114, 6.482, 6.621], [3.222, 9.884, 6.563], [6.782, 3.162, 5.973], [9.482, 7.776, 13.026], [2.301, 7.517, 13.491], [4.653, 4.762, 6.983], [9.652, 3.538, 6.258], [5.728, 6.144, 10.62], [0.56, 7.346, 10.738], [3.261, 10.345, 8.115], [5.984, 2.801, 9.977], [5.91, 5.818, 12.186], [1.924, 7.821, 9.979], [1.871, 9.441, 9.955], [9.669, 7.192, 11.514], [9.175, 4.836, 8.879], [6.327, 1.685, 5.483], [5.993, 0.391, 6.411], [6.855, 9.969, 10.507], [3.081, 1.298, 11.74], [0.166, 2.249, 6.116], [3.303, 5.57, 6.558], [9.365, 5.628, 11.884], [5.41, 5.811, 7.948], [2.508, 6.942, 6.975], [4.433, 0.368, 11.67], [6.785, 2.994, 11.408], [7.687, 8.844, 9.612], [2.224, 7.022, 8.568], [3.272, 8.268, 6.483], [9.987, 6.098, 8.213], [8.67, 9.215, 6.773], [1.891, 0.118, 5.942], [8.526, 7.912, 10.63], [4.352, 3.371, 7.819], [6.628, 1.591, 12.161], [10.084, 5.055, 5.811], [0.534, 0.724, 6.645], [8.386, 3.229, 11.402], [1.067, 7.062, 6.264], [3.222, 2.87, 12.141], [6.166, 4.216, 12.285], [8.748, 9.251, 8.395], [8.274, 3.358, 5.402], [9.363, 3.619, 7.841], [5.638, 2.512, 8.408], [2.16, 5.223, 12.396], [6.06, 0.109, 11.821], [4.523, 6.215, 12.918], [9.751, 4.095, 11.516], [4.597, 10.316, 5.843], [0.81, 0.624, 8.275], [6.348, 6.304, 9.148], [1.984, 3.683, 12.843], [3.037, 6.565, 12.403], [2.168, 0.381, 9.165], [7.698, 5.417, 9.143], [6.384, 9.772, 13.16], [10.2, 4.295, 9.998], [9.866, 9.33, 16.124], [2.145, 3.347, 14.411], [7.315, 8.9, 19.807], [2.031, 0.655, 23.013], [4.012, 2.079, 18.222], [4.059, 5.869, 18.553], [3.78, 7.053, 23.445], [3.78, 9.86, 23.386], [7.279, 9.862, 23.393], [7.282, 1.804, 23.444], [3.78, 4.611, 23.391], [4.289, 4.732, 15.675], [7.275, 3.554, 19.869], [9.109, 0.024, 14.746], [9.02, 4.658, 21.437], [2.482, 6.217, 16.104], [9.029, 7.379, 21.63], [9.029, 0.657, 23.016], [5.529, 9.906, 21.432], [5.757, 8.161, 17.727], [2.742, 3.57, 17.529], [7.323, 1.641, 17.194], [0.33, 8.589, 19.866], [2.03, 5.905, 23.018], [7.238, 6.045, 19.184], [8.733, 8.303, 17.66], [9.019, 9.906, 21.432], [3.358, 0.514, 14.816], [7.278, 4.613, 23.399], [5.529, 4.657, 21.436], [5.531, 0.656, 23.017], [8.932, 5.545, 17.387], [5.643, 4.817, 19.402], [3.666, 8.854, 19.812], [3.78, 1.801, 23.443], [0.281, 3.242, 21.918], [0.2, 1.827, 17.953], [2.085, 4.667, 19.172], [2.028, 4.653, 21.435], [6.642, 0.106, 15.846], [3.782, 8.491, 21.915], [2.031, 2.127, 21.626], [5.53, 7.378, 21.632], [2.028, 9.902, 21.43], [1.864, 9.937, 19.254], [8.899, 4.489, 19.209], [0.278, 9.861, 23.383], [0.281, 7.053, 23.443], [3.951, -0.076, 17.86], [6.131, 0.927, 18.648], [0.281, 8.49, 21.914], [2.176, 1.413, 18.788], [7.28, 3.247, 21.92], [9.233, 9.594, 19.246], [7.282, 7.055, 23.446], [3.781, 3.242, 21.917], [0.33, 3.562, 19.571], [4.47, 6.566, 16.694], [0.282, 1.802, 23.442], [9.029, 5.908, 23.021], [5.533, 2.129, 21.632], [6.52, 6.037, 16.545], [5.475, 9.541, 19.219], [5.531, 5.906, 23.021], [9.03, 2.13, 21.629], [0.279, 4.612, 23.389], [1.163, 9.53, 14.975], [4.646, 10.24, 16.003], [3.902, 3.439, 19.828], [2.03, 7.376, 21.628], [0.898, 6.043, 18.575], [7.28, 8.496, 21.918], [2.31, 4.328, 15.89], [1.987, 7.844, 15.194], [8.935, 0.426, 17.519], [4.865, 1.882, 16.335], [1.629, 0.8, 14.568], [0.171, 5.954, 16.941], [0.424, 3.388, 12.378], [5.648, 3.531, 17.88], [5.431, 3.538, 16.091], [7.347, 7.2, 17.778], [7.174, 3.362, 15.821], [0.827, 1.479, 16.083], [0.237, 7.409, 15.918], [7.915, 4.985, 16.003], [0.615, 4.386, 16.399], [7.537, 9.88, 14.451], [10.49, 0.669, 19.597], [3.792, 8.35, 15.819], [7.918, 8.215, 14.99], [0.733, 9.714, 17.627], [8.861, 2.881, 17.95]]}, "run_times": ["melt and quench of 2 cells with the learned potential PET-MAD, 64 runs (165 atoms): 2,324 to 6,083 s each on 4 vCPUs (AMD EPYC, Intel Xeon).", "r²SCAN relaxation, 128 runs (165 atoms): 109 to 715 s each on 16 vCPUs (AMD EPYC, Intel Xeon).", "HSE06 single point, 4 runs (165 atoms): 461 to 932 s each on 16 vCPUs (AMD EPYC, Intel Xeon)."]}